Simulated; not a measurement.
{"formula": "Y2IrPdGa4", "space_group": "Amm2", "property": "Mössbauer parameters", "of": {"nucleus": "193Ir"}, "method": {"name": "r²SCAN", "program": "dft", "known_error": "These runs use's own PAW data, which differ from the ground state's."}, "notes": ["Spin–orbit coupling is left out, which can move the gradients at and beside Ir. In our tests it moved some heavy elements' by next to nothing, and Bi's in Bi₂Se₃ by over half."], "structure": {"cell": {"a": 6.622, "b": 4.336, "c": 10.167}, "sites": [["Y", "2a", 0, 0, 0], ["Y", "2b", 0.5, 0, 0.1666], ["Ir", "2a", 0, 0, 0.2872], ["Pd", "2b", 0.5, 0, 0.8794], ["Ga", "4c", 0.195, 0, 0.7158], ["Ga", "4c", 0.3045, 0, 0.4497]], "relaxed_in": "r²SCAN", "starting_structure": "a calculated one from the Open Quantum Materials Database"}, "values": {"sites": {"Ir": {"isomer_shift_mm_per_s": 0.21, "quadrupole_splitting_mm_per_s": 1.89, "Vzz_1e21_V_per_m2": 11.6, "asymmetry": 0.58, "Vzz_axis": "along a"}}}, "ground_state": {"method": "r²SCAN", "program": "dft", "energy_above_hull_meV_per_atom": 9, "magnetic_order": "none"}, "notes_on_the_results": {"notes": ["The parameters are for atoms at rest. Velocities are for the γ ray of 73 keV. The splitting has the sign of eQVzz, for the ground level's tabulated quadrupole moment Q of +751 mb (Stone, IAEA, INDC(NDS)-0833, 2021).", "By Löwdin's projections in the DFT code, Ir's d orbitals hold 8.09 electrons, and dxy + dx²−y² − (dxz + dyz)/2 − dz² is +0.08, with z along the axis of Vzz. These counts move charge from anions to cations, so they compare only between sites with like neighbours, and to about 0.03 electron. A positive imbalance makes Vzz more positive, but uneven p orbitals, which aren't counted, often outweigh it.", "The isomer shift is against Ir metal, from the density at the nucleus by a straight line that is fitted to the measured shifts of 7 sites. So few sites make the known error itself unsure, and five of them are complex ions, which we calculated in salts of our own choice."]}, "run_times": {"this_property": ["r²SCAN single point with electric field gradients (8 atoms, 2,688 k-points): 93 s on 4 vCPUs (Intel Xeon).", "r²SCAN single point with electric field gradients on a coarser k-mesh as a check (8 atoms, 1,350 k-points): 1.8 min on 4 vCPUs (Intel Xeon).", "r²SCAN single point (8 atoms, 600 k-points): 54 s on 4 vCPUs (AMD EPYC).", "Together these used 17 vCPU-minutes."]}}